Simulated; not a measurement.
{"formula": "CrOCl", "space_group": "Pmmn", "property": "the gap in a hybrid made for molecules, with unscreened exchange at long range", "method": {"name": "a long-range corrected hybrid, starting from the crystal as relaxed in r²SCAN+U+rVV10 (U = 1 eV on Cr)", "program": "dft", "settings": {"hybrid": "CAM-B3LYP"}, "run_in": "CAM-B3LYP", "as_run": ["The DFT code calculated the crystal as relaxed in r²SCAN+U+rVV10, with no atom moved and in its magnetic order, in CAM-B3LYP, which has 19% exact exchange at short range and 65% at long range, with parameters fitted to molecules."], "in_general": "CAM-B3LYP (Yanai et al., 2004) and LC-ωPBE (Vydrov and Scuseria, 2006) lack a crystal's screening. Spin–orbit coupling and zero-point motion are left out. Allowing for those, in our tests CAM-B3LYP's gaps were 1 to 3 eV too wide in semiconductors and main-group oxides, and LC-ωPBE's 4 to 5, reaching 5 and 7 with partly filled d shells. CAM-B3LYP was within about 1 eV in alkali halides and alkaline-earth fluorides. The DFT code gives the levels and the moments. Our own scripts find the band edges, taking levels between the k-mesh's points from a like hybrid of shorter range."}, "structure": {"origin_choice": 2, "cell": {"a": 3.19, "b": 3.858, "c": 7.706}, "sites": [["Cr", "2a", 0.25, 0.25, 0.1091], ["O", "2b", 0.25, 0.75, 0.0538], ["Cl", "2b", 0.25, 0.75, 0.6713]], "relaxed_in": "r²SCAN+U+rVV10 (U = 1 eV on Cr)", "starting_structure": "a calculated one from the Materials Project"}, "values": {"band_gap_by_CAM-B3LYP_in_eV": 6.68}, "notes_on_the_results": {"notes": ["The DFT code calculated the crystal as relaxed in r²SCAN+U+rVV10, with no atom moved and in its magnetic order, in CAM-B3LYP, which has 19% exact exchange at short range and 65% at long range, with parameters fitted to molecules.", "Band gap (CAM-B3LYP): 6.68 eV, indirect, from the zone-boundary point k = (0, 0, 0.5) to a point near k = (0.3, 0, 0.5). Both edges belong to the majority spin. The least direct gap within one spin is 6.92 eV, at the zone-boundary point k = (0, 0, 0.5). r²SCAN+U+rVV10's own gap is 1.87 eV, and its least direct gap within one spin is 2.04 eV. Here k is in the reciprocal axes of the conventional cell.", "Moments in CAM-B3LYP: Cr 2.47 (2.46 before) μB, with a net moment of 3.00 μB per formula unit."]}, "run_times": {"this_calculation": ["CAM-B3LYP single point (6 atoms, 64 k-points, spin-polarised): 17 s on 16 vCPUs (AMD EPYC).", "The DFT code, double-range-separated hybrid single point with band energies (6 atoms, 64 k-points, bands at 2 k-points, spin-polarised): 41 s on 16 vCPUs (AMD EPYC).", "Together these used 15 vCPU-minutes."]}}